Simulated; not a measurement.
{"film": "amorphous ZrO₂", "guest": "Rh", "charge": "0", "method": "Plane-wave PAW DFT in our DFT code, at Γ, in fixed periodic cells with one added atom of the guest. Many starts were proposed by a learned potential, and r²SCAN found every structure here, with a cutoff of 330 eV, coarse grids and a held total spin. Energies are single points at those structures, with a free spin and the program's search for lower electronic states, in r²SCAN, r²SCAN+rVV10 and PBEsol at 570 eV, and in HSE06 and DD-PBE0 at 510 eV. (The cutoffs are smooth, and the program's warnings quote their upper ends, 10% higher.) Another method may prefer another site, spin or path than r²SCAN's. DD-PBE0 is PBE0 with 1/ε∞ of exact exchange, here 0.22. A full shell with a wide gap was tested for a magnetic state only in r²SCAN. There is no spin–orbit coupling, and no thermal or zero-point term. A cell's highest filled and lowest empty Kohn–Sham levels are given where they lie at the guest, shifted for its images, which can put them outside the gap.", "cells": "The film is modelled by 6 periodic cells, with no surface, which were chosen from 12 for a low energy and a wide gap. First the learned potential PET-MAD-S 1.6 quenched them from the melt at a median rate of about 70 K/ps, with springs to keep hot anions from pairing. r²SCAN, in an earlier build of our DFT code, then aged each by keeping whichever of over 100 local disturbances lowered it, and r²SCAN+rVV10 relaxed it to zero stress. This record uses 3 of them.", "check_against_measurements": "This film and charge haven't been checked. In the method's main check, which it missed, singly charged ions' barriers in SiO₂ and As₂Se₃ were about a quarter too low. Six looser comparisons were from 56% too low to 31% too high, and four disputed or doubtful measurements were missed by factors of 2 to 9.", "known_errors": "Cells' barriers scatter by a median 21% of their mean. A missed chain leaves a barrier too high, and a missed site too low. Searched twice as hard from another seed, 11 barriers under 2.8 eV moved by a mean of 7% (37% at worst). Higher ones are usually too high: 11 moved by a mean of 12% (39% at worst), mostly downwards. The RPA, at r²SCAN's structures, differed from 113 full shells' barriers by a mean of 4%, and VASP's r²SCAN from 14 barriers by 1%. In cells four times as large, 9 barriers at charge +1 moved by a mean of 1.4%, and 3 other saddles weren't found again. Real films have rarer and deeper traps, and other defects, than a few small cells do.", "film_alone": {"atoms_in_a_cell": {"O": 72, "Zr": 36}, "density_g_per_cm3": 5.51, "r²SCAN_permittivity_at_Γ_as_a_median_of_three_cells": {"static": 21.48, "optical": 4.61}, "gap_at_Γ_eV": {"r²SCAN": 4.1, "r²SCAN+rVV10": 4.09, "PBEsol": 3.59, "HSE06": 5.17, "DD-PBE0": 5.66}}, "definitions": "A cell's barrier is the highest top on the lowest chain of hops found that takes the guest from its lowest site to a site at least 10 Å away, and counts from the lowest site. The search, in r²SCAN, pulled the guest from the low sites in many directions, ran elastic bands between some of them, converged the saddles that mattered, and relaxed to both sides of each. The other methods were run only at the first site and r²SCAN's one or two highest tops, so they can miss their own highest. It's that atom's own barrier, with no field and no other defect. The charge is the whole cell's, and the barrier has no correction for its images. The film's strain energy is that of its atoms as they stand, with the guest taken away, over the untouched film. Its lasting change compares the last site with the first, each emptied and relaxed. Two of the film's atoms count as bonded up to 0.33 Å over their covalent radii's sum, unless both are Si, Ge, B or P and they share two or more N, O or C neighbours. A bond is listed as broken or made only if their distance also changes by over 0.5 Å, and a metal's contacts with metals, Si or Ge aren't listed.", "this_charge's_mean_energy_over_the_stablest_at_mid-gap_eV": {"r²SCAN": 0.96, "HSE06": 1.41}, "mean_barrier_eV": {"r²SCAN": 2.16, "r²SCAN+rVV10": 2.17, "PBEsol": 1.86, "HSE06": 2.18, "DD-PBE0": 2.18}, "methods_spread_percent_of_r²SCAN's": 15, "methods_agree_on_the_cells'_order": false, "rates": {"about": "log₁₀ of the rate a second of such a move, from each method's mean barrier, with an assumed prefactor of 10¹³ a second, no field, and the film and the charge unchanged. An error of 0.2 eV is 1.5 powers of ten at 400 °C.", "100 °C": {"r²SCAN": -16.2, "r²SCAN+rVV10": -16.3, "PBEsol": -12.1, "HSE06": -16.4, "DD-PBE0": -16.4, "r²SCAN's_slowest_and_fastest_cells": [-18.8, -11.8]}, "400 °C": {"r²SCAN": -3.2, "r²SCAN+rVV10": -3.2, "PBEsol": -0.9, "HSE06": -3.3, "DD-PBE0": -3.3, "r²SCAN's_slowest_and_fastest_cells": [-4.6, -0.8]}}, "by_cell": {"cell 1": {"search": "291 pulls and 17 bands met 78 sites and 13 converged saddles, in 6,961 force calls, of which the last 4,050 gained little or nothing.", "barrier_eV": {"r²SCAN": 1.84, "r²SCAN+rVV10": 1.85, "PBEsol": 1.69, "HSE06": 1.87, "DD-PBE0": 1.87}, "r²SCAN": {"lowest_site": {"film's_bonds_changed": {"broken": {"Zr–O": 2}}, "neighbours_Å": "O 2.10, O 2.26, O 2.33, O 2.47, O 2.65, Zr 2.67", "guest's_Bader_charge_e": 0.22, "cell's_moment_μB": 1.0, "guest's_Hirshfeld_moment_μB": 0.86, "highest_filled_level": {"over_the_film's_valence_edge_eV": 2.37, "share_on_the_guest": 0.61}, "film's_strain_energy_eV": 0.89, "atoms_within_3.6_Å_of_the_guest_xyz": "O 0.30 1.93 0.77; O 0.06 -1.97 -1.10; O -2.12 0.46 0.86; O 1.72 0.23 -1.75; O -0.30 -2.20 1.44; Zr -0.16 -0.54 -2.61; Zr -0.24 2.49 -1.10; O 2.51 -1.31 0.72; O 0.41 -0.21 3.01; Zr -1.56 -0.43 2.63; O -2.69 -1.28 -1.06; O -0.58 1.44 -2.84; Zr 2.14 1.90 1.60; Zr -1.75 -2.84 0.05; Zr 1.49 -3.00 -0.01; O -2.19 2.73 -0.55"}, "highest_top": {"distance_from_the_lowest_site_Å": 5.7, "film's_bonds_changed_since_then": {"broken": {"Zr–O": 1}, "made": {"Zr–O": 2}}, "neighbours_Å": "O 1.98, O 2.06, Zr 2.40, O 2.59, Zr 3.01", "guest's_Bader_charge_e": 0.17, "cell's_moment_μB": 1.0, "guest's_Hirshfeld_moment_μB": 0.83, "highest_filled_level": {"over_the_film's_valence_edge_eV": 1.81, "share_on_the_guest": 0.67}, "lowest_empty_level": {"over_the_film's_valence_edge_eV": 3.13, "share_on_the_guest": 0.71}, "film's_strain_energy_eV": 2.07, "atoms_within_3.6_Å_of_the_guest_xyz": "O 0.72 -0.21 -1.84; O 0.44 -0.60 1.92; Zr 1.56 1.41 1.14; O 0.44 -2.54 -0.26; O -2.03 -1.74 0.20; Zr -0.67 -1.83 -1.88; Zr -3.00 0.10 -0.13; Zr -0.65 -2.47 1.62; O -2.25 2.04 -0.23; O -2.21 -0.25 -2.12; O -2.35 0.57 1.89; O 1.59 2.61 -0.56; Zr 2.24 1.06 -1.89; O 0.04 2.44 1.95; O 3.46 0.93 -0.12"}, "hops": [{"top_eV": 1.54, "neighbours_at_the_top_Å": "O 1.91, O 2.01, O 2.56", "next_site_eV": 0.19, "neighbours_there_Å": "O 2.07, O 2.09, O 2.17, O 2.61, Zr 2.78", "guest_moves_Å": 4.2, "film's_largest_move_Å": 1.0, "lesser_sites_passed": 2}, {"top_eV": 1.84, "neighbours_at_the_top_Å": "O 1.98, O 2.06, Zr 2.40, O 2.59, Zr 3.01", "next_site_eV": 0.0, "neighbours_there_Å": "O 2.13, O 2.17, O 2.29, O 2.40, Zr 2.77", "guest_moves_Å": 3.7, "film's_largest_move_Å": 0.6, "lesser_sites_passed": 2}, {"top_eV": 1.53, "top_is": "the highest point of a pull or a band, as no saddle converged", "neighbours_at_the_top_Å": "O 2.04, O 2.16, O 2.19, Zr 2.50, Zr 2.52, O 2.68", "next_site_eV": 0.46, "neighbours_there_Å": "O 2.06, O 2.18, O 2.32, O 2.61, O 2.65, Zr 2.76, Zr 2.90", "guest_moves_Å": 2.6, "film's_largest_move_Å": 0.7}, {"top_eV": 1.36, "neighbours_at_the_top_Å": "O 2.15, O 2.36, O 2.38, O 2.51, O 2.53, O 2.56, Zr 2.64, Zr 2.72, Zr 2.78", "next_site_eV": 0.81, "neighbours_there_Å": "O 2.08, O 2.12, O 2.24, O 2.27, Zr 2.59, Zr 2.69", "guest_moves_Å": 1.7, "film's_largest_move_Å": 0.8, "lesser_sites_passed": 1}], "film's_bonds_changed_at_the_end": {"broken": {"Zr–O": 3}, "made": {"Zr–O": 4}}, "lasting_change_in_the_film_eV": 0.0}}, "cell 2": {"search": "165 pulls and 10 bands met 68 sites and 10 converged saddles, in 5,063 force calls, of which the last 3,747 gained little or nothing.", "barrier_eV": {"r²SCAN": 2.29, "r²SCAN+rVV10": 2.3, "PBEsol": 2.02, "HSE06": 2.36, "DD-PBE0": 2.35}, "r²SCAN": {"lowest_site": {"film's_bonds_changed": "none", "neighbours_Å": "O 2.05, O 2.09, O 2.53", "guest's_Bader_charge_e": 0.21, "cell's_moment_μB": 1.0, "guest's_Hirshfeld_moment_μB": 0.86, "highest_filled_level": {"over_the_film's_valence_edge_eV": 2.14, "share_on_the_guest": 0.73}, "lowest_empty_level": {"over_the_film's_valence_edge_eV": 3.48, "share_on_the_guest": 0.67}, "film's_strain_energy_eV": 0.77, "atoms_within_3.6_Å_of_the_guest_xyz": "O -1.17 -0.69 -1.54; O 0.90 0.11 1.88; O -0.44 2.48 0.24; Zr 0.32 -1.88 1.95; Zr -2.31 -1.60 -0.01; O 2.83 0.26 -0.62; O -2.96 0.45 0.64; O -0.53 -3.05 0.41; Zr 2.84 0.39 1.45; O 1.13 0.10 -3.07; Zr -2.01 2.16 1.43; O -1.67 -1.38 2.51; O 1.38 -2.34 -1.93; O 2.10 -2.48 1.12; Zr -0.97 -0.08 -3.41"}, "highest_top": {"distance_from_the_lowest_site_Å": 8.1, "film's_bonds_changed_since_then": {"broken": {"Zr–O": 7}, "made": {"Zr–O": 4}}, "neighbours_Å": "O 2.12, O 2.14, O 2.15, O 2.22, Zr 2.41", "guest's_Bader_charge_e": 0.29, "cell's_moment_μB": 1.0, "guest's_Hirshfeld_moment_μB": 0.77, "highest_filled_level": {"over_the_film's_valence_edge_eV": 2.18, "share_on_the_guest": 0.62}, "lowest_empty_level": {"over_the_film's_valence_edge_eV": 3.41, "share_on_the_guest": 0.5}, "film's_strain_energy_eV": 2.62, "atoms_within_3.6_Å_of_the_guest_xyz": "O -0.76 1.70 -1.01; O -1.08 -1.24 -1.37; O 0.08 -0.61 2.07; O 1.13 -1.90 0.03; Zr 0.94 2.13 0.60; Zr -0.78 -2.35 1.28; O 2.76 0.98 0.81; Zr -1.38 0.24 -2.73; O -0.85 2.46 1.79; Zr 0.67 -2.41 -1.96; O -2.72 -1.79 0.50; O 1.84 2.53 -1.33"}, "hops": [{"top_eV": 1.76, "neighbours_at_the_top_Å": "O 2.16, O 2.17, O 2.25, O 2.27, Zr 2.54, Zr 2.77", "next_site_eV": 1.56, "neighbours_there_Å": "O 2.04, O 2.07, O 2.40, O 2.42, Zr 2.62, Zr 2.84", "guest_moves_Å": 4.1, "film's_largest_move_Å": 0.8, "lesser_sites_passed": 2}, {"top_eV": 2.18, "neighbours_at_the_top_Å": "O 2.15, O 2.18, O 2.22, O 2.24, Zr 2.55, Zr 2.60, Zr 2.70", "next_site_eV": 0.75, "neighbours_there_Å": "O 2.00, O 2.10, O 2.14, Zr 2.69", "guest_moves_Å": 2.8, "film's_largest_move_Å": 0.6, "lesser_sites_passed": 1}, {"top_eV": 2.29, "neighbours_at_the_top_Å": "O 2.12, O 2.14, O 2.15, O 2.22, Zr 2.41", "next_site_eV": 1.04, "neighbours_there_Å": "O 2.15, O 2.25, O 2.32, O 2.33, Zr 2.38", "guest_moves_Å": 3.2, "film's_largest_move_Å": 1.9, "lesser_sites_passed": 1}, {"top_eV": 1.85, "neighbours_at_the_top_Å": "O 2.09, O 2.18, O 2.28, O 2.29, Zr 2.55", "next_site_eV": 0.58, "neighbours_there_Å": "O 2.03, O 2.07, O 2.23, Zr 2.72, Zr 2.92", "guest_moves_Å": 1.5, "film's_largest_move_Å": 2.0, "lesser_sites_passed": 1}, {"top_eV": 1.6, "neighbours_at_the_top_Å": "O 2.14, O 2.38, O 2.39, O 2.49, O 2.58, Zr 2.64, Zr 2.74", "next_site_eV": 0.82, "neighbours_there_Å": "O 2.08, O 2.09, Zr 2.67, Zr 3.15", "guest_moves_Å": 1.9, "film's_largest_move_Å": 0.5}], "film's_bonds_changed_at_the_end": "none", "lasting_change_in_the_film_eV": 0.0}}, "cell 3": {"search": "236 pulls and 15 bands met 70 sites and 14 converged saddles, in 6,899 force calls, of which the last 3,951 gained little or nothing.", "barrier_eV": {"r²SCAN": 2.36, "r²SCAN+rVV10": 2.37, "PBEsol": 1.88, "HSE06": 2.31, "DD-PBE0": 2.32}, "r²SCAN": {"lowest_site": {"film's_bonds_changed": "none", "neighbours_Å": "O 2.12, O 2.20, O 2.26, Zr 2.55, O 2.58", "guest's_Bader_charge_e": 0.22, "cell's_moment_μB": 1.0, "guest's_Hirshfeld_moment_μB": 0.86, "highest_filled_level": {"over_the_film's_valence_edge_eV": 1.84, "share_on_the_guest": 0.62}, "lowest_empty_level": {"over_the_film's_valence_edge_eV": 3.66, "share_on_the_guest": 0.57}, "film's_strain_energy_eV": 0.61, "atoms_within_3.6_Å_of_the_guest_xyz": "O -1.40 -0.42 -1.54; O 1.50 0.79 1.40; O 1.69 -1.47 -0.27; Zr 1.72 1.80 -0.60; O -1.23 -2.14 0.75; O 0.14 3.05 0.26; O -1.50 1.07 2.52; Zr 0.50 -3.09 0.20; O 0.11 2.22 -2.36; Zr -0.47 0.20 -3.21; Zr 0.18 2.24 2.47; Zr -2.77 -1.73 -0.72; O 2.80 0.59 -1.76; Zr 2.71 -0.95 1.89; O -2.59 2.34 0.36"}, "highest_top": {"distance_from_the_lowest_site_Å": 7.5, "film's_bonds_changed_since_then": "none", "neighbours_Å": "O 2.02, O 2.09, O 2.10, O 2.31, Zr 2.47, Zr 2.53", "guest's_Bader_charge_e": 0.22, "cell's_moment_μB": 1.0, "guest's_Hirshfeld_moment_μB": 0.61, "highest_filled_level": {"over_the_film's_valence_edge_eV": 2.12, "share_on_the_guest": 0.49}, "lowest_empty_level": {"over_the_film's_valence_edge_eV": 3.25, "share_on_the_guest": 0.45}, "film's_strain_energy_eV": 1.97, "atoms_within_3.6_Å_of_the_guest_xyz": "O -1.73 0.58 -0.87; O 1.04 1.64 -0.78; O 1.87 -0.80 0.55; O 0.33 -1.66 -1.58; Zr -1.23 2.07 0.58; Zr 0.32 -2.43 0.59; Zr -1.66 -1.34 -1.94; Zr 2.57 0.20 -1.34; O -1.26 -1.69 2.04; O -1.55 -2.88 -0.23; O -2.08 1.42 2.17; O 1.15 0.26 3.34; Zr 2.79 0.25 2.16"}, "hops": [{"top_eV": 0.86, "neighbours_at_the_top_Å": "O 2.23, O 2.34, O 2.40, Zr 2.56, O 2.62", "next_site_eV": 0.64, "neighbours_there_Å": "O 2.16, O 2.23, O 2.33, O 2.34, Zr 2.70", "guest_moves_Å": 3.6, "film's_largest_move_Å": 0.2, "lesser_sites_passed": 3}, {"top_eV": 2.19, "neighbours_at_the_top_Å": "O 2.02, O 2.06, O 2.35, Zr 2.46, O 2.51, O 2.59", "next_site_eV": 1.94, "neighbours_there_Å": "O 2.02, O 2.05, O 2.17, O 2.29, Zr 2.60", "guest_moves_Å": 3.2, "film's_largest_move_Å": 0.7, "lesser_sites_passed": 2}, {"top_eV": 2.36, "neighbours_at_the_top_Å": "O 2.02, O 2.09, O 2.10, O 2.31, Zr 2.47, Zr 2.53", "next_site_eV": 1.56, "neighbours_there_Å": "O 2.10, O 2.15, O 2.22, Zr 2.53, Zr 2.54, O 2.67", "guest_moves_Å": 2.4, "film's_largest_move_Å": 1.0, "lesser_sites_passed": 2}, {"top_eV": 1.73, "neighbours_at_the_top_Å": "O 2.17, O 2.29, O 2.30, Zr 2.49, O 2.50, Zr 2.61", "next_site_eV": 1.21, "neighbours_there_Å": "O 2.17, O 2.18, O 2.28, O 2.35, Zr 2.51, Zr 2.65, Zr 2.70", "guest_moves_Å": 0.4, "film's_largest_move_Å": 1.1, "lesser_sites_passed": 1}, {"top_eV": 1.42, "neighbours_at_the_top_Å": "O 2.09, O 2.11, O 2.34, Zr 2.54, O 2.58, Zr 2.66", "next_site_eV": 0.0, "neighbours_there_Å": "O 2.12, O 2.20, O 2.26, Zr 2.55, O 2.58", "guest_moves_Å": 2.5, "film's_largest_move_Å": 0.3}], "film's_bonds_changed_at_the_end": "none", "lasting_change_in_the_film_eV": 0.0}}}, "run_times": ["further relaxations at one charge, in r²SCAN at the searches' cutoff, in our DFT code, 3 runs (109 atoms): 108 to 122 s each on one H100.", "a stretch of the search for hops, in r²SCAN at the searches' cutoff, in our DFT code, 3 runs (109 atoms): 1,253 to 1,723 s each on one H100.", "bands that could complete a lower chain, in r²SCAN at the searches' cutoff, in our DFT code, 2 runs (109 atoms): 66 to 86 s each on one H100.", "single points in r²SCAN, with the search for lower states, in our DFT code, 9 runs (108 to 109 atoms): 126 to 703 s each on 8 vCPUs (AMD EPYC, AMD EPYC 9755).", "single points in r²SCAN, then r²SCAN+rVV10, then PBEsol, with the search for lower states, in our DFT code, 8 runs (109 atoms): 198 to 394 s each on 8 vCPUs (AMD EPYC, AMD EPYC 9755, Intel Xeon).", "single points in HSE06, then DD-PBE0, with the search for lower states, in our DFT code, 8 runs (109 atoms): 25 to 44 s each on one H100.", "relaxations of the film with the guest taken out, in r²SCAN at the searches' cutoff, in our DFT code, 3 runs (108 atoms): 190 to 250 s each on 4 vCPUs (AMD EPYC 9755, Intel Xeon)."]}